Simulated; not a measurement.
{"material": "amorphous Sc₀.₆Y₀.₄O₁.₅ on monolayer MoS₂", "family": "amorphous insulators on monolayer channels", "design": {"channel": "MoS2", "host": "Sc", "guest": "Y", "share": 0.4, "nitrogen": 0}, "what": "one periodic stack of amorphous Sc₀.₆Y₀.₄O₁.₅ and monolayer MoS₂, with two interfaces", "formula": "Mo12Sc28Y18H8O73S24", "method": "A stack is periodic, with one perfect trigonal prismatic sheet of 12 formula units between the two faces of a film of the insulator. The film was melted and quenched alone by the learned potential PET-MAD, with every mass set to 25 u, and four hydrogens on each face, which extra anions balance (two H₂O in an oxide). Restraints kept it within 21 Å, the anions apart, and each hydrogen on an anion near its face. That potential, with D3's dispersion, laid the sheet on the film and set the stack's height. Then r²SCAN+rVV10 relaxed its atoms for up to about eight steps at Γ, and r²SCAN at one other k-point lined up the sheet and the film's middle by the potentials at their atoms. The insulator's edges are medians over 6 cells of the glass alone, which PET-MAD quenched and r²SCAN relaxed. They are from PBE0 with 1/ε∞ of exact exchange, in one snapshot of PET-MAD's zero-point and 300 K vibrations. The sheet is cut from the 2H crystal, as r²SCAN+rVV10 relaxes that. Its edges are the free sheet's in HSE06, each moved as spin–orbit coupling moves r²SCAN's. The code is our DFT code, but for the crystal, the spin–orbit shifts and the glass's ε∞, which are VASP's.", "check_against_measurements": {"summary": "This method failed its check, against 20 barriers for holes by photoemission on MoS₂ and WS₂ of one or more layers. A change of insulator was 1.31 eV off (root mean square), where 0.5 was allowed and predicting no change gives 1.28. The values were 1.0 eV off, and the worst, one each of TiO₂ and ZnO, 2.5 eV. Three changes of channel on silica were 0.95 eV off, against 0.57. Six conduction edges by internal photoemission were from 0.4 eV too low to 1.4 eV too high. These figures are from before hydrogen was tethered to the anions in the melt. The channel's gap, which the barrier for electrons subtracts, is unchecked, as are the density, the permittivity and the bonds.", "properties": {}}, "caveats": ["The barriers rest on the dipoles of the film's faces, which the potential and the assumed amount of hydrogen set, and the standard errors leave that out. The potential feels no long-range field, and nothing keeps a film unpolarised. So a stack's barriers are for the film's middle, between faces whose own can differ by 2 eV. An insulator that is grown on a sheet may meet it quite differently, and its screening of the sheet's gap isn't included.", "A stack has a gap if r²SCAN gives it over 0.3 eV at its one k-point. The others are averaged in, and the mean is unsound if they are the majority.", "By our own rule, a cell is partly crystallised if its cations' strongest Bragg peak is over half a perfect crystal's. Glassy ones have 0.15 to 0.4 of it, and some lie between.", "The hybrid's gaps of these glasses can miss those of real films by about 2 eV either way. Silica's is 9.9 eV against a measured 8.9 (Afanas'ev and Stesmans, 2000).", "The quick quench leaves defects in some films, such as molecules of water, or silicon with under four anions."], "this_stack": {"electron_barrier_ev": 3.46, "hole_barrier_ev": 0.261, "r2scan_gap_at_one_k_point_ev": 1.24}, "mean_of_all_stacks": {"electron_barrier_ev": 3.191, "hole_barrier_ev": 0.532, "percent_with_a_gap": 100.0}, "partly_crystallised": false, "strongest_bragg_peak_of_the_cations": 0.428, "closest_pair_across_without_hydrogen": {"atoms": "S–O", "angstrom": 2.9}, "hydrogens_on_no_anion": 0, "oxygens_with_two_or_more_hydrogens": 0, "quench_ps": 14.4, "structure_from_learned_potential": {"lattice_angstrom": [[11.0, 0.0, 0.0], [-5.5, 9.526, 0.0], [0.0, 0.0, 23.377]], "sites_fractional": [["Mo", 0.1576, 0.6795, 0.0621], ["S", 0.8229, 0.347, 0.9931], ["S", 0.8198, 0.3459, 0.1251], ["Mo", 0.3235, 0.0131, 0.0611], ["S", 0.9918, 0.6789, 0.9968], ["S", 0.9888, 0.6795, 0.128], ["Mo", 0.1565, 0.182, 0.0605], ["S", 0.8216, 0.8439, 0.9939], ["S", 0.8216, 0.8474, 0.1272], ["Mo", 0.3222, 0.5131, 0.0613], ["S", 0.9899, 0.1794, 0.9931], ["S", 0.9881, 0.1784, 0.1263], ["Mo", 0.4879, 0.8454, 0.0607], ["S", 0.1569, 0.5143, 0.9945], ["S", 0.1548, 0.5117, 0.1281], ["Mo", 0.4883, 0.3467, 0.0608], ["S", 0.1573, 0.0149, 0.9957], ["S", 0.1551, 0.0142, 0.1259], ["Mo", 0.6549, 0.6802, 0.061], ["S", 0.3225, 0.348, 0.994], ["S", 0.3218, 0.3469, 0.1277], ["Mo", 0.8221, 0.0122, 0.0596], ["S", 0.4883, 0.679, 0.9946], ["S", 0.4887, 0.6799, 0.128], ["Mo", 0.6545, 0.1797, 0.059], ["S", 0.3211, 0.8455, 0.9945], ["S", 0.3234, 0.8471, 0.1279], ["Mo", 0.8219, 0.5129, 0.0605], ["S", 0.4874, 0.1798, 0.9936], ["S", 0.4904, 0.1806, 0.1273], ["Mo", 0.988, 0.8457, 0.0611], ["S", 0.6555, 0.5139, 0.9945], ["S", 0.6568, 0.5145, 0.1271], ["Mo", 0.9894, 0.3462, 0.0601], ["S", 0.6543, 0.0113, 0.9932], ["S", 0.6562, 0.0153, 0.1255], ["O", 0.5296, 0.3311, 0.3626], ["O", 0.7292, 0.1108, 0.5328], ["O", 0.8179, 0.6831, 0.7732], ["O", 0.3004, 0.0057, 0.3607], ["O", 0.6485, 0.1353, 0.4113], ["Sc", 0.6118, 0.5107, 0.7709], ["Sc", 0.9964, 0.3226, 0.7182], ["Y", 0.017, 0.5177, 0.8313], ["Sc", 0.5641, 0.1107, 0.4921], ["Sc", 0.7719, 0.4103, 0.6911], ["Y", 0.8471, 0.1339, 0.4278], ["O", 0.0822, 0.2286, 0.4142], ["Y", 0.0752, 0.8553, 0.3167], ["O", 0.651, 0.3485, 0.7686], ["Y", 0.8069, 0.9484, 0.5703], ["O", 0.0172, 0.1037, 0.5947], ["O", 0.5107, 0.4028, 0.2546], ["Sc", 0.2137, 0.6009, 0.6483], ["O", 0.3721, 0.0036, 0.8024], ["O", 0.3896, 0.8117, 0.6069], ["O", 0.8807, 0.6065, 0.6504], ["Y", 0.5032, 0.7105, 0.4139], ["O", 0.6199, 0.6009, 0.8526], ["O", 0.1438, 0.417, 0.3223], ["O", 0.5076, 0.0761, 0.6856], ["O", 0.3442, 0.483, 0.4009], ["O", 0.0859, 0.9709, 0.7631], ["Sc", 0.2393, 0.9606, 0.4484], ["Y", 0.869, 0.8396, 0.4379], ["O", 0.8484, 0.7662, 0.5266], ["Y", 0.4954, 0.2999, 0.5907], ["O", 0.9159, 0.5563, 0.5064], ["Sc", 0.7262, 0.5378, 0.4972], ["O", 0.4028, 0.3817, 0.7757], ["Y", 0.3439, 0.4047, 0.686], ["O", 0.5945, 0.6533, 0.7113], ["O", 0.1278, 0.6231, 0.5767], ["O", 0.9321, 0.3967, 0.4015], ["Y", 0.0784, 0.054, 0.6736], ["O", 0.1211, 0.7458, 0.8089], ["Sc", 0.9979, 0.6117, 0.4209], ["O", 0.765, 0.3632, 0.3089], ["O", 0.9154, 0.3261, 0.2338], ["O", 0.6838, 0.9785, 0.647], ["Sc", 0.3974, 0.1752, 0.3015], ["O", 0.5808, 0.5801, 0.4658], ["Y", 0.3331, 0.7717, 0.7822], ["Sc", 0.0014, 0.1037, 0.8032], ["O", 0.3727, 0.5664, 0.6252], ["O", 0.0241, 0.3124, 0.8142], ["O", 0.2537, 0.5252, 0.7325], ["Y", 0.1278, 0.1991, 0.5156], ["O", 0.0256, 0.635, 0.3289], ["Sc", 0.1817, 0.9522, 0.8304], ["O", 0.3218, 0.1918, 0.6615], ["O", 0.9691, 0.9728, 0.3469], ["O", 0.1814, 0.1525, 0.8536], ["O", 0.7021, 0.9592, 0.2523], ["O", 0.2687, 0.2564, 0.3138], ["O", 0.2471, 0.5845, 0.8421], ["O", 0.6316, 0.7443, 0.5967], ["O", 0.0575, 0.3498, 0.501], ["Sc", 0.0699, 0.1878, 0.3339], ["Y", 0.3667, 0.4818, 0.3075], ["Sc", 0.2406, 0.4195, 0.8044], ["O", 0.6008, 0.3168, 0.48], ["O", 0.1274, 0.8911, 0.6444], ["Y", 0.4397, 0.1878, 0.7452], ["O", 0.4237, 0.7826, 0.3455], ["Sc", 0.3298, 0.9439, 0.6329], ["Sc", 0.7613, 0.8379, 0.7469], ["O", 0.7303, 0.3362, 0.6025], ["Sc", 0.7344, 0.1642, 0.2749], ["O", 0.4439, 0.71, 0.5029], ["O", 0.2656, 0.1418, 0.4671], ["O", 0.4122, 0.9353, 0.4556], ["Y", 0.0112, 0.7443, 0.5712], ["O", 0.2297, 0.0109, 0.2538], ["O", 0.7862, 0.5584, 0.4055], ["Sc", 0.6565, 0.1334, 0.6135], ["O", 0.8614, 0.8455, 0.6722], ["Sc", 0.7096, 0.6379, 0.6433], ["O", 0.0323, 0.8561, 0.894], ["Sc", 0.7063, 0.3364, 0.3938], ["Sc", 0.5223, 0.7733, 0.6564], ["Sc", 0.7626, 0.8632, 0.3131], ["O", 0.7943, 0.2411, 0.6909], ["Y", 0.0232, 0.7426, 0.7209], ["Sc", 0.2927, 0.7507, 0.5187], ["Sc", 0.8362, 0.7361, 0.8564], ["O", 0.8455, 0.9122, 0.8298], ["O", 0.581, 0.4253, 0.6776], ["O", 0.2068, 0.8796, 0.5299], ["Y", 0.9516, 0.4089, 0.5609], ["O", 0.0505, 0.8189, 0.4169], ["O", 0.135, 0.2442, 0.7303], ["O", 0.3578, 0.3628, 0.5389], ["O", 0.7187, 0.8935, 0.3992], ["O", 0.1829, 0.6334, 0.4475], ["O", 0.5929, 0.6513, 0.3293], ["O", 0.8634, 0.1537, 0.3305], ["O", 0.6299, 0.5188, 0.5715], ["O", 0.0596, 0.3976, 0.6406], ["O", 0.8522, 0.7534, 0.2811], ["O", 0.8595, 0.0623, 0.7409], ["O", 0.8618, 0.5555, 0.8781], ["O", 0.9145, 0.022, 0.4864], ["Sc", 0.4832, 0.5803, 0.5459], ["Y", 0.7118, 0.5428, 0.3089], ["Sc", 0.4634, 0.9666, 0.3633], ["O", 0.5343, 0.0963, 0.2931], ["O", 0.9606, 0.4955, 0.7408], ["Sc", 0.9776, 0.4415, 0.3112], ["Y", 0.4235, 0.3501, 0.4382], ["O", 0.4755, 0.0941, 0.572], ["O", 0.5542, 0.8519, 0.7481], ["O", 0.242, 0.7679, 0.7001], ["Sc", 0.1431, 0.4396, 0.4215], ["Sc", 0.6731, 0.0525, 0.7266], ["H", 0.2078, 0.019, 0.2146], ["H", 0.6207, 0.8998, 0.2296], ["H", 0.5149, 0.41, 0.2135], ["H", 0.9766, 0.309, 0.21], ["H", 0.5494, 0.5847, 0.8805], ["H", 0.0476, 0.7922, 0.9171], ["H", 0.7801, 0.4806, 0.8962], ["H", 0.1833, 0.1662, 0.8944]]}, "structure_after_r2scan": {"lattice_angstrom": [[11.0, 0.0, 0.0], [-5.5, 9.526, 0.0], [0.0, 0.0, 23.377]], "sites_fractional": [["Mo", 0.0703, 0.6814, 0.0596], ["S", 0.7361, 0.3472, 0.9932], ["S", 0.7386, 0.3472, 0.1272], ["Mo", 0.2372, 0.0143, 0.0607], ["S", 0.9001, 0.6813, 0.9949], ["S", 0.9043, 0.6807, 0.1277], ["Mo", 0.0711, 0.1816, 0.0601], ["S", 0.7381, 0.8471, 0.9928], ["S", 0.7364, 0.8477, 0.1271], ["Mo", 0.2378, 0.5151, 0.0594], ["S", 0.9044, 0.1805, 0.9926], ["S", 0.9029, 0.1796, 0.1254], ["Mo", 0.4047, 0.8476, 0.0607], ["S", 0.0711, 0.5149, 0.9923], ["S", 0.0707, 0.5148, 0.1258], ["Mo", 0.4033, 0.3471, 0.06], ["S", 0.0703, 0.0149, 0.9942], ["S", 0.0707, 0.0156, 0.1276], ["Mo", 0.5709, 0.6817, 0.0599], ["S", 0.2376, 0.3478, 0.9927], ["S", 0.2376, 0.3489, 0.127], ["Mo", 0.7372, 0.0135, 0.0595], ["S", 0.4048, 0.6822, 0.993], ["S", 0.4039, 0.6803, 0.1271], ["Mo", 0.5707, 0.181, 0.0603], ["S", 0.2402, 0.8491, 0.9942], ["S", 0.2367, 0.8467, 0.1272], ["Mo", 0.7372, 0.5136, 0.0606], ["S", 0.4034, 0.1802, 0.9934], ["S", 0.4045, 0.1815, 0.1272], ["Mo", 0.9036, 0.8482, 0.0611], ["S", 0.5703, 0.5137, 0.9935], ["S", 0.5705, 0.515, 0.1261], ["Mo", 0.9039, 0.3477, 0.0593], ["S", 0.5703, 0.0142, 0.9933], ["S", 0.572, 0.0148, 0.1272], ["O", 0.5455, 0.3286, 0.3635], ["O", 0.7491, 0.1049, 0.5308], ["O", 0.8474, 0.6802, 0.7738], ["O", 0.3184, 0.0027, 0.3591], ["O", 0.6683, 0.1349, 0.4101], ["Sc", 0.6405, 0.5091, 0.7705], ["Sc", 0.0243, 0.3226, 0.7174], ["Y", 0.0463, 0.5158, 0.8298], ["Sc", 0.5845, 0.108, 0.4914], ["Sc", 0.7989, 0.4081, 0.6907], ["Y", 0.8683, 0.134, 0.4282], ["O", 0.1041, 0.2286, 0.4138], ["Y", 0.0919, 0.855, 0.316], ["O", 0.6789, 0.3467, 0.7695], ["Y", 0.8306, 0.9468, 0.5682], ["O", 0.0418, 0.0974, 0.5932], ["O", 0.5363, 0.4066, 0.2562], ["Sc", 0.243, 0.6035, 0.6484], ["O", 0.399, 0.0023, 0.8025], ["O", 0.4168, 0.8114, 0.6078], ["O", 0.9073, 0.6037, 0.6499], ["Y", 0.5234, 0.7118, 0.4147], ["O", 0.6555, 0.5993, 0.8541], ["O", 0.1654, 0.4195, 0.3233], ["O", 0.537, 0.0774, 0.6858], ["O", 0.3655, 0.4825, 0.4024], ["O", 0.1182, 0.9738, 0.7623], ["Sc", 0.2588, 0.9598, 0.4469], ["Y", 0.8835, 0.8336, 0.4368], ["O", 0.8717, 0.765, 0.5265], ["Y", 0.5204, 0.2978, 0.5905], ["O", 0.9413, 0.5579, 0.5067], ["Sc", 0.7516, 0.5397, 0.4985], ["O", 0.4313, 0.3828, 0.7768], ["Y", 0.373, 0.4061, 0.6865], ["O", 0.6232, 0.6526, 0.7122], ["O", 0.1548, 0.626, 0.5769], ["O", 0.9521, 0.3978, 0.402], ["Y", 0.1068, 0.0544, 0.6726], ["O", 0.1465, 0.7446, 0.8089], ["Sc", 0.0192, 0.6124, 0.4212], ["O", 0.7815, 0.3611, 0.3102], ["O", 0.9296, 0.3326, 0.2316], ["O", 0.7121, 0.9782, 0.6469], ["Sc", 0.4148, 0.1739, 0.3023], ["O", 0.6086, 0.5873, 0.4664], ["Y", 0.3609, 0.771, 0.7824], ["Sc", 0.0333, 0.1043, 0.802], ["O", 0.4015, 0.5672, 0.6258], ["O", 0.055, 0.3127, 0.8138], ["O", 0.2847, 0.5296, 0.733], ["Y", 0.1501, 0.1979, 0.5143], ["O", 0.0364, 0.6319, 0.3284], ["Sc", 0.2103, 0.951, 0.8301], ["O", 0.3499, 0.1921, 0.6618], ["O", 0.9854, 0.9728, 0.3454], ["O", 0.2096, 0.1477, 0.8544], ["O", 0.7061, 0.957, 0.2545], ["O", 0.284, 0.2545, 0.3081], ["O", 0.2747, 0.5847, 0.8435], ["O", 0.66, 0.7441, 0.5976], ["O", 0.0741, 0.3451, 0.5007], ["Sc", 0.0888, 0.1876, 0.3334], ["Y", 0.3888, 0.4812, 0.3099], ["Sc", 0.2708, 0.4217, 0.8043], ["O", 0.6242, 0.3167, 0.4812], ["O", 0.1554, 0.8913, 0.6441], ["Y", 0.4668, 0.1878, 0.7453], ["O", 0.4496, 0.784, 0.3432], ["Sc", 0.3579, 0.9433, 0.6348], ["Sc", 0.7912, 0.8371, 0.7477], ["O", 0.7544, 0.3335, 0.6027], ["Sc", 0.7522, 0.1686, 0.2757], ["O", 0.468, 0.7117, 0.504], ["O", 0.2899, 0.1427, 0.4657], ["O", 0.4326, 0.9325, 0.4538], ["Y", 0.0371, 0.7465, 0.5711], ["O", 0.245, 0.0092, 0.2502], ["O", 0.8067, 0.5579, 0.4069], ["Sc", 0.6816, 0.1302, 0.6122], ["O", 0.8922, 0.842, 0.6747], ["Sc", 0.7371, 0.6366, 0.6437], ["O", 0.0673, 0.8489, 0.8975], ["Sc", 0.7249, 0.3365, 0.3952], ["Sc", 0.5509, 0.7736, 0.6572], ["Sc", 0.7772, 0.8606, 0.3128], ["O", 0.8239, 0.2398, 0.6898], ["Y", 0.0503, 0.7432, 0.7201], ["Sc", 0.3156, 0.7522, 0.5179], ["Sc", 0.8706, 0.7334, 0.8561], ["O", 0.882, 0.9103, 0.8309], ["O", 0.6083, 0.424, 0.679], ["O", 0.2283, 0.8789, 0.5276], ["Y", 0.9779, 0.4125, 0.562], ["O", 0.0688, 0.819, 0.4153], ["O", 0.1646, 0.2455, 0.73], ["O", 0.3821, 0.3631, 0.5386], ["O", 0.7386, 0.8967, 0.3987], ["O", 0.2052, 0.6332, 0.4471], ["O", 0.6163, 0.652, 0.3319], ["O", 0.8899, 0.167, 0.3291], ["O", 0.6531, 0.517, 0.5724], ["O", 0.09, 0.3995, 0.6403], ["O", 0.8699, 0.7546, 0.2793], ["O", 0.8871, 0.0597, 0.7417], ["O", 0.8956, 0.5527, 0.8811], ["O", 0.9375, 0.0194, 0.4844], ["Sc", 0.5087, 0.5819, 0.5469], ["Y", 0.7367, 0.5448, 0.3104], ["Sc", 0.4839, 0.9662, 0.3628], ["O", 0.5507, 0.0954, 0.2919], ["O", 0.9893, 0.4935, 0.74], ["Sc", 0.9946, 0.4383, 0.3129], ["Y", 0.4488, 0.354, 0.4412], ["O", 0.4994, 0.0908, 0.5718], ["O", 0.5818, 0.8522, 0.7478], ["O", 0.2697, 0.7695, 0.7006], ["Sc", 0.1628, 0.4382, 0.4217], ["Sc", 0.7017, 0.0525, 0.7258], ["H", 0.2075, 0.0383, 0.2193], ["H", 0.6053, 0.9, 0.2503], ["H", 0.54, 0.4161, 0.2152], ["H", 0.9989, 0.3123, 0.2166], ["H", 0.582, 0.5752, 0.8815], ["H", 0.082, 0.7736, 0.9102], ["H", 0.803, 0.4723, 0.8858], ["H", 0.2124, 0.164, 0.895]]}, "definitions": "The barrier for holes is the channel's valence edge less the insulator's, and that for electrons is the insulator's conduction edge less the channel's. By our own rule, the glass's valence edge passes over one filled level for every 20 anions, which in oxides usually puts it 0.2 to 0.7 eV under the highest, and with nitrogen can put it further. Its conduction edge passes over up to as many empty levels that are spread over fewer than ten atoms.", "run_times": ["r²SCAN and HSE06 on the channel in our DFT code, 2 runs (3 to 12 atoms): 8 to 30 s each on 16 vCPUs (AMD EPYC, Intel Xeon).", "melt, quench and vibrations of the glass with PET-MAD, 6 runs (100 atoms): 2,386 to 2,491 s each on 4 vCPUs (AMD EPYC).", "r²SCAN relaxation of the glass in our DFT code, 6 runs (100 atoms): 140 to 402 s each on 16 vCPUs (AMD EPYC, Intel Xeon).", "levels of the glass in our DFT code, once with HSE06 and twice with dielectric-dependent PBE0, 6 runs (100 atoms): 221 to 456 s each on 16 vCPUs (AMD EPYC, Intel Xeon).", "melt and quench of the film with PET-MAD, 16 runs (127 atoms): 1,159 to 7,554 s each on 4 vCPUs (AMD EPYC, Intel Xeon).", "relaxation of the sheet on the film with PET-MAD and D3, 16 runs (163 atoms): 347 to 991 s each on 4 vCPUs (AMD EPYC, Intel Xeon).", "r²SCAN+rVV10 relaxation of the stack in our DFT code, 16 runs (163 atoms): 68 to 150 s each on 16 vCPUs (AMD EPYC, Intel Xeon)."]}